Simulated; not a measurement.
{"material": "amorphous Zn₁O₀.₇₃N₀.₁₈ on 4H-SiC", "family": "amorphous insulators on GaN and silicon carbide", "design": {"channel": "4H-SiC", "host": "Zn", "guest": null, "share": 0.3, "nitrogen": 0.2}, "what": "one periodic stack of amorphous Zn₁O₀.₇₃N₀.₁₈ and 4H-SiC(0001), with two interfaces", "formula": "Zn73C120H24N16O61Si120", "method": "Quenched from the melt with the learned potential PET-MAD, and partly relaxed in r²SCAN with the channel's inner planes held. The barriers use this stack's line-up, HSE06 edges for the channel, and dielectric-dependent PBE0 edges for the vibrating glass. The channel is two mirrored halves, whose backs are capped with hydrogen and face each other across a gap.", "check_against_measurements": {"summary": "Barriers for holes were compared with 18 photoemission values from three groups, mostly of simple oxides on GaN. A change of insulator within one group's values was 0.63 eV off, against 1.03 eV for predicting no change, but among the metal oxides alone it was hardly better than predicting no change. Barriers for electrons failed the same check (1.6 eV off, no better than no change), and oxynitrides, the interface's own dipole and the other properties are unchecked.", "properties": {"barrier for holes": {"bar": "missed, with an error in a change of 0.63 eV, where 0.5 was allowed and predicting no change gives 1.03", "least_change_taken_as_resolved": "0.65 eV"}}, "failed": {"barrier for electrons": "an error in a change of 1.63 eV, against a bar of 0.50 and 1.60 for predicting no change"}}, "known_limit": "Against 12 measured cases on GaN and SiC, ten of this method's conduction edges were within about 0.8 eV, as often high as low. MgO's was about 3 eV too low, and that of an oxide of Al and Ti 1.5 eV too high. So a change in the barrier for electrons between insulators was no better than predicting none.", "caveats": ["By our own rule, a cell is partly crystallised if its cations' strongest Bragg peak is over half a perfect crystal's. Glassy ones have 0.15 to 0.4 of it, and some lie between.", "The hybrid's gaps of these glasses can miss those of real films by about 2 eV either way. Silica's is 9.9 eV against a measured 8.9 (Afanas'ev and Stesmans, 2000), and MgO's barriers on GaN are 2.3 eV for holes and 0.1 for electrons, against a measured 1.2 and 2.8 (Supardan and colleagues, 2019)."], "quench_ps": 14.7, "partly_crystallised": false, "strongest_bragg_peak_of_the_cations": 0.319, "barriers_ev": {"electrons": -2.379, "holes": 1.399}, "r2scan_gap_at_one_k_point_ev": 0.151, "largest_force_left_ev_angstrom": 0.099, "structure_from_learned_potential": {"lattice_angstrom": [[9.228, 5.328, 0.0], [-9.228, 5.328, 0.0], [0.0, 0.0, 49.423]], "sites_fractional": [["Si", 0.0026, 0.502, 0.5538], ["Si", 0.1678, 0.8373, 0.5537], ["Si", 0.999, 0.0002, 0.5556], ["Si", 0.1684, 0.3378, 0.5555], ["Si", 0.3326, 0.6736, 0.5561], ["Si", 0.3321, 0.1659, 0.5546], ["Si", 0.4992, 0.5022, 0.5558], ["Si", 0.6666, 0.8331, 0.5535], ["Si", 0.5045, 0.007, 0.5559], ["Si", 0.6669, 0.3384, 0.5546], ["Si", 0.8329, 0.6683, 0.5536], ["Si", 0.8364, 0.1696, 0.5532], ["C", 0.1666, 0.6699, 0.5415], ["C", 0.3359, 0.0022, 0.5416], ["C", 0.1651, 0.1677, 0.5428], ["C", 0.3339, 0.5045, 0.5425], ["C", 0.5017, 0.8378, 0.5422], ["C", 0.4988, 0.3349, 0.5421], ["C", 0.6658, 0.6667, 0.5415], ["C", 0.8342, 0.0008, 0.5417], ["C", 0.6697, 0.172, 0.542], ["C", 0.8345, 0.5022, 0.5417], ["C", 0.9998, 0.836, 0.5417], ["C", 0.0022, 0.3354, 0.5413], ["Si", 0.167, 0.6672, 0.5036], ["Si", 0.3342, 0.0004, 0.5037], ["Si", 0.1662, 0.1668, 0.5041], ["Si", 0.3335, 0.5009, 0.5043], ["Si", 0.4998, 0.834, 0.504], ["Si", 0.4996, 0.3336, 0.5039], ["Si", 0.6659, 0.6662, 0.5035], ["Si", 0.8336, 0.0, 0.5035], ["Si", 0.6667, 0.1674, 0.5038], ["Si", 0.8334, 0.5002, 0.5035], ["Si", 1.0, 0.8341, 0.5036], ["Si", 0.0007, 0.3338, 0.5034], ["C", 0.1667, 0.5, 0.4909], ["C", 0.3333, 0.8333, 0.4909], ["C", 0.1667, 1.0, 0.4909], ["C", 0.3333, 0.3333, 0.4909], ["C", 0.5, 0.6667, 0.4909], ["C", 0.5, 0.1667, 0.4909], ["C", 0.6667, 0.5, 0.4909], ["C", 0.8333, 0.8333, 0.4909], ["C", 0.6667, 1.0, 0.4909], ["C", 0.8333, 0.3333, 0.4909], ["C", 0.0, 0.6667, 0.4909], ["C", 0.0, 0.1667, 0.4909], ["Si", 0.1667, 0.5, 0.4526], ["Si", 0.3333, 0.8333, 0.4526], ["Si", 0.1667, 1.0, 0.4526], ["Si", 0.3333, 0.3333, 0.4526], ["Si", 0.5, 0.6667, 0.4526], ["Si", 0.5, 0.1667, 0.4526], ["Si", 0.6667, 0.5, 0.4526], ["Si", 0.8333, 0.8333, 0.4526], ["Si", 0.6667, 1.0, 0.4526], ["Si", 0.8333, 0.3333, 0.4526], ["Si", 0.0, 0.6667, 0.4526], ["Si", 0.0, 0.1667, 0.4526], ["C", 0.1667, 0.6667, 0.4398], ["C", 0.3333, 0.0, 0.4398], ["C", 0.1667, 0.1667, 0.4398], ["C", 0.3333, 0.5, 0.4398], ["C", 0.5, 0.8333, 0.4398], ["C", 0.5, 0.3333, 0.4398], ["C", 0.6667, 0.6667, 0.4398], ["C", 0.8333, 0.0, 0.4398], ["C", 0.6667, 0.1667, 0.4398], ["C", 0.8333, 0.5, 0.4398], ["C", 0.0, 0.8333, 0.4398], ["C", 0.0, 0.3333, 0.4398], ["Si", 0.1667, 0.6667, 0.4016], ["Si", 0.3333, 0.0, 0.4016], ["Si", 0.1667, 0.1667, 0.4016], ["Si", 0.3333, 0.5, 0.4016], ["Si", 0.5, 0.8333, 0.4016], ["Si", 0.5, 0.3333, 0.4016], ["Si", 0.6667, 0.6667, 0.4016], ["Si", 0.8333, 0.0, 0.4016], ["Si", 0.6667, 0.1667, 0.4016], ["Si", 0.8333, 0.5, 0.4016], ["Si", 0.0, 0.8333, 0.4016], ["Si", 0.0, 0.3333, 0.4016], ["C", 1.0, 0.5, 0.389], ["C", 0.1667, 0.8333, 0.389], ["C", 0.0, 0.0, 0.389], ["C", 0.1667, 0.3333, 0.389], ["C", 0.3333, 0.6667, 0.389], ["C", 0.3333, 0.1667, 0.389], ["C", 0.5, 0.5, 0.389], ["C", 0.6667, 0.8333, 0.389], ["C", 0.5, 1.0, 0.389], ["C", 0.6667, 0.3333, 0.389], ["C", 0.8333, 0.6667, 0.389], ["C", 0.8333, 0.1667, 0.389], ["Si", 1.0, 0.5, 0.3507], ["Si", 0.1667, 0.8333, 0.3507], ["Si", 0.0, 0.0, 0.3507], ["Si", 0.1667, 0.3333, 0.3507], ["Si", 0.3333, 0.6667, 0.3507], ["Si", 0.3333, 0.1667, 0.3507], ["Si", 0.5, 0.5, 0.3507], ["Si", 0.6667, 0.8333, 0.3507], ["Si", 0.5, 1.0, 0.3507], ["Si", 0.6667, 0.3333, 0.3507], ["Si", 0.8333, 0.6667, 0.3507], ["Si", 0.8333, 0.1667, 0.3507], ["C", 0.1667, 0.6667, 0.3379], ["C", 0.3333, 0.0, 0.3379], ["C", 0.1667, 0.1667, 0.3379], ["C", 0.3333, 0.5, 0.3379], ["C", 0.5, 0.8333, 0.3379], ["C", 0.5, 0.3333, 0.3379], ["C", 0.6667, 0.6667, 0.3379], ["C", 0.8333, 0.0, 0.3379], ["C", 0.6667, 0.1667, 0.3379], ["C", 0.8333, 0.5, 0.3379], ["C", 0.0, 0.8333, 0.3379], ["C", 0.0, 0.3333, 0.3379], ["H", 0.1667, 0.6667, 0.3163], ["H", 0.3333, 0.0, 0.3163], ["H", 0.1667, 0.1667, 0.3163], ["H", 0.3333, 0.5, 0.3163], ["H", 0.5, 0.8333, 0.3163], ["H", 0.5, 0.3333, 0.3163], ["H", 0.6667, 0.6667, 0.3163], ["H", 0.8333, 0.0, 0.3163], ["H", 0.6667, 0.1667, 0.3163], ["H", 0.8333, 0.5, 0.3163], ["H", 0.0, 0.8333, 0.3163], ["H", 0.0, 0.3333, 0.3163], ["Si", 0.9998, 0.5027, 0.001], ["Si", 0.1691, 0.834, 0.998], ["Si", 0.0011, 0.0025, 0.0002], ["Si", 0.1637, 0.334, 0.001], ["Si", 0.3327, 0.6666, 0.9999], ["Si", 0.3298, 0.1665, 0.9989], ["Si", 0.5022, 0.5037, 0.0005], ["Si", 0.6647, 0.8327, 0.9982], ["Si", 0.5018, 0.0043, 0.9984], ["Si", 0.671, 0.3384, 0.0007], ["Si", 0.8358, 0.6697, 0.9991], ["Si", 0.8375, 0.1738, 0.999], ["C", 0.1687, 0.6691, 0.0127], ["C", 0.3334, 0.0017, 0.012], ["C", 0.1657, 0.1681, 0.0129], ["C", 0.3341, 0.501, 0.0125], ["C", 0.4996, 0.8344, 0.0119], ["C", 0.4997, 0.3349, 0.0123], ["C", 0.6682, 0.6688, 0.0123], ["C", 0.8326, 0.0014, 0.0118], ["C", 0.669, 0.1699, 0.0125], ["C", 0.8343, 0.5047, 0.0133], ["C", 0.0022, 0.8355, 0.012], ["C", 0.0004, 0.3361, 0.0136], ["Si", 0.1675, 0.6678, 0.0508], ["Si", 0.3333, 0.0001, 0.0502], ["Si", 0.1665, 0.1665, 0.051], ["Si", 0.3335, 0.5003, 0.051], ["Si", 0.5, 0.8338, 0.0503], ["Si", 0.4997, 0.3332, 0.0507], ["Si", 0.6672, 0.6673, 0.0506], ["Si", 0.8328, 0.0001, 0.0503], ["Si", 0.667, 0.1669, 0.0506], ["Si", 0.8334, 0.501, 0.0511], ["Si", 0.0006, 0.8336, 0.0504], ["Si", 0.9996, 0.3334, 0.0512], ["C", 0.1667, 0.5, 0.0636], ["C", 0.3333, 0.8333, 0.0636], ["C", 0.1667, 1.0, 0.0636], ["C", 0.3333, 0.3333, 0.0636], ["C", 0.5, 0.6667, 0.0636], ["C", 0.5, 0.1667, 0.0636], ["C", 0.6667, 0.5, 0.0636], ["C", 0.8333, 0.8333, 0.0636], ["C", 0.6667, 1.0, 0.0636], ["C", 0.8333, 0.3333, 0.0636], ["C", 0.0, 0.6667, 0.0636], ["C", 0.0, 0.1667, 0.0636], ["Si", 0.1667, 0.5, 0.1019], ["Si", 0.3333, 0.8333, 0.1019], ["Si", 0.1667, 1.0, 0.1019], ["Si", 0.3333, 0.3333, 0.1019], ["Si", 0.5, 0.6667, 0.1019], ["Si", 0.5, 0.1667, 0.1019], ["Si", 0.6667, 0.5, 0.1019], ["Si", 0.8333, 0.8333, 0.1019], ["Si", 0.6667, 1.0, 0.1019], ["Si", 0.8333, 0.3333, 0.1019], ["Si", 0.0, 0.6667, 0.1019], ["Si", 0.0, 0.1667, 0.1019], ["C", 0.1667, 0.6667, 0.1147], ["C", 0.3333, 0.0, 0.1147], ["C", 0.1667, 0.1667, 0.1147], ["C", 0.3333, 0.5, 0.1147], ["C", 0.5, 0.8333, 0.1147], ["C", 0.5, 0.3333, 0.1147], ["C", 0.6667, 0.6667, 0.1147], ["C", 0.8333, 0.0, 0.1147], ["C", 0.6667, 0.1667, 0.1147], ["C", 0.8333, 0.5, 0.1147], ["C", 0.0, 0.8333, 0.1147], ["C", 0.0, 0.3333, 0.1147], ["Si", 0.1667, 0.6667, 0.1528], ["Si", 0.3333, 0.0, 0.1528], ["Si", 0.1667, 0.1667, 0.1528], ["Si", 0.3333, 0.5, 0.1528], ["Si", 0.5, 0.8333, 0.1528], ["Si", 0.5, 0.3333, 0.1528], ["Si", 0.6667, 0.6667, 0.1528], ["Si", 0.8333, 0.0, 0.1528], ["Si", 0.6667, 0.1667, 0.1528], ["Si", 0.8333, 0.5, 0.1528], ["Si", 0.0, 0.8333, 0.1528], ["Si", 0.0, 0.3333, 0.1528], ["C", 1.0, 0.5, 0.1655], ["C", 0.1667, 0.8333, 0.1655], ["C", 0.0, 0.0, 0.1655], ["C", 0.1667, 0.3333, 0.1655], ["C", 0.3333, 0.6667, 0.1655], ["C", 0.3333, 0.1667, 0.1655], ["C", 0.5, 0.5, 0.1655], ["C", 0.6667, 0.8333, 0.1655], ["C", 0.5, 1.0, 0.1655], ["C", 0.6667, 0.3333, 0.1655], ["C", 0.8333, 0.6667, 0.1655], ["C", 0.8333, 0.1667, 0.1655], ["Si", 1.0, 0.5, 0.2038], ["Si", 0.1667, 0.8333, 0.2038], ["Si", 0.0, 0.0, 0.2038], ["Si", 0.1667, 0.3333, 0.2038], ["Si", 0.3333, 0.6667, 0.2038], ["Si", 0.3333, 0.1667, 0.2038], ["Si", 0.5, 0.5, 0.2038], ["Si", 0.6667, 0.8333, 0.2038], ["Si", 0.5, 1.0, 0.2038], ["Si", 0.6667, 0.3333, 0.2038], ["Si", 0.8333, 0.6667, 0.2038], ["Si", 0.8333, 0.1667, 0.2038], ["C", 0.1667, 0.6667, 0.2165], ["C", 0.3333, 0.0, 0.2165], ["C", 0.1667, 0.1667, 0.2165], ["C", 0.3333, 0.5, 0.2165], ["C", 0.5, 0.8333, 0.2165], ["C", 0.5, 0.3333, 0.2165], ["C", 0.6667, 0.6667, 0.2165], ["C", 0.8333, 0.0, 0.2165], ["C", 0.6667, 0.1667, 0.2165], ["C", 0.8333, 0.5, 0.2165], ["C", 0.0, 0.8333, 0.2165], ["C", 0.0, 0.3333, 0.2165], ["H", 0.1667, 0.6667, 0.2382], ["H", 0.3333, 0.0, 0.2382], ["H", 0.1667, 0.1667, 0.2382], ["H", 0.3333, 0.5, 0.2382], ["H", 0.5, 0.8333, 0.2382], ["H", 0.5, 0.3333, 0.2382], ["H", 0.6667, 0.6667, 0.2382], ["H", 0.8333, 0.0, 0.2382], ["H", 0.6667, 0.1667, 0.2382], ["H", 0.8333, 0.5, 0.2382], ["H", 0.0, 0.8333, 0.2382], ["H", 0.0, 0.3333, 0.2382], ["Zn", 0.7778, 0.8368, 0.8156], ["Zn", 0.4958, 0.8402, 0.9483], ["Zn", 0.4713, 0.6245, 0.8417], ["Zn", 0.1692, 0.6893, 0.6103], ["Zn", 0.062, 0.8138, 0.7277], ["N", 0.4998, 0.5041, 0.5907], ["Zn", 0.1393, 0.0963, 0.8292], ["Zn", 0.25, 0.7087, 0.7561], ["N", 0.8802, 0.0893, 0.8869], ["Zn", 0.8474, 0.6278, 0.6596], ["Zn", 0.9991, 0.8317, 0.6095], ["Zn", 0.6183, 0.5054, 0.8135], ["O", 0.289, 0.1346, 0.7695], ["O", 0.7966, 0.5296, 0.6938], ["Zn", 0.2896, 0.7765, 0.8171], ["Zn", 0.0024, 0.3224, 0.6105], ["O", 0.9355, 0.4324, 0.7353], ["O", 0.6555, 0.2247, 0.6819], ["Zn", 0.6591, 0.0444, 0.6727], ["O", 0.5431, 0.3741, 0.874], ["O", 0.9856, 0.9878, 0.5895], ["O", 0.4164, 0.7878, 0.9103], ["N", 0.5594, 0.0869, 0.8618], ["Zn", 0.3354, 0.0053, 0.9481], ["N", 0.0828, 0.7378, 0.7611], ["Zn", 0.1299, 0.1318, 0.7483], ["N", 0.1698, 0.8295, 0.963], ["O", 0.1586, 0.3351, 0.9677], ["Zn", 0.6659, 0.6604, 0.6083], ["Zn", 0.3443, 0.3374, 0.8813], ["Zn", 0.0987, 0.567, 0.709], ["Zn", 0.1848, 0.4142, 0.803], ["O", 0.0058, 0.4986, 0.5869], ["O", 0.5022, 0.2897, 0.8112], ["Zn", 0.8469, 0.908, 0.8976], ["Zn", 0.428, 0.2201, 0.736], ["O", 0.0975, 0.2678, 0.7721], ["Zn", 0.5002, 0.5625, 0.6605], ["Zn", 0.823, 0.0054, 0.9533], ["N", 0.991, 0.6727, 0.6325], ["O", 0.6688, 0.349, 0.5882], ["Zn", 0.8351, 0.9114, 0.6586], ["Zn", 0.8285, 0.0025, 0.6075], ["Zn", 0.983, 0.2824, 0.742], ["Zn", 0.6743, 0.5778, 0.8767], ["Zn", 0.9248, 0.1076, 0.7906], ["O", 0.3918, 0.2326, 0.6405], ["N", 0.6995, 0.7067, 0.905], ["O", 0.6755, 0.3482, 0.9675], ["N", 0.3339, 0.1056, 0.7046], ["N", 0.8475, 0.1842, 0.9642], ["O", 0.5053, 0.5075, 0.9659], ["Zn", 0.5508, 0.2358, 0.8983], ["Zn", 0.7444, 0.3437, 0.716], ["O", 0.6539, 0.7323, 0.7238], ["O", 0.2837, 0.5918, 0.7251], ["O", 0.4838, 0.8795, 0.688], ["Zn", 0.4623, 0.2366, 0.6769], ["Zn", 0.1383, 0.0505, 0.6939], ["Zn", 0.6174, 0.0446, 0.7564], ["Zn", 0.1764, 0.462, 0.6573], ["Zn", 0.8531, 0.5048, 0.6087], ["Zn", 0.3396, 0.5242, 0.606], ["O", 0.4705, 0.7939, 0.8276], ["O", 0.0282, 0.931, 0.9127], ["Zn", 0.6455, 0.2942, 0.7828], ["O", 0.6148, 0.2326, 0.7447], ["Zn", 0.3864, 0.066, 0.7944], ["O", 0.2362, 0.9168, 0.8158], ["N", 0.3296, 0.6871, 0.5904], ["O", 0.7936, 0.028, 0.8211], ["Zn", 0.6767, 0.1791, 0.6074], ["Zn", 0.4429, 0.9423, 0.888], ["Zn", 0.6284, 0.6023, 0.7587], ["Zn", 0.4628, 0.6904, 0.7914], ["O", 0.6719, 0.83, 0.5872], ["O", 0.2647, 0.1499, 0.86], ["N", 0.5152, 0.0202, 0.5906], ["O", 0.1672, 0.3455, 0.5886], ["N", 0.6603, 0.8255, 0.963], ["N", 0.5046, 0.0088, 0.964], ["Zn", 0.168, 0.1803, 0.9454], ["O", 0.6781, 0.6573, 0.8396], ["Zn", 0.8135, 0.9422, 0.7253], ["Zn", 0.325, 0.4848, 0.9485], ["O", 0.2514, 0.6179, 0.7915], ["Zn", 0.4737, 0.331, 0.6073], ["Zn", 0.3872, 0.7765, 0.6562], ["O", 0.1496, 0.7663, 0.6978], ["Zn", 0.3693, 0.3302, 0.7846], ["Zn", 0.6845, 0.6769, 0.9445], ["O", 0.0067, 0.9581, 0.7267], ["O", 0.0899, 0.2535, 0.8276], ["Zn", 0.7357, 0.1382, 0.886], ["Zn", 0.4833, 0.7592, 0.719], ["Zn", 0.0102, 0.838, 0.947], ["O", 0.369, 0.0568, 0.9085], ["Zn", 0.5014, 0.328, 0.9548], ["N", 0.0456, 0.9687, 0.6583], ["O", 0.7042, 0.6861, 0.648], ["O", 0.7182, 0.2555, 0.9136], ["O", 0.8384, 0.6787, 0.9658], ["O", 0.0199, 0.4172, 0.681], ["Zn", 0.9125, 0.5556, 0.7627], ["O", 0.5781, 0.0896, 0.7934], ["O", 0.9968, 0.5049, 0.9687], ["Zn", 0.3221, 0.429, 0.7197], ["Zn", 0.3456, 0.0096, 0.6088], ["O", 0.4542, 0.4201, 0.7481], ["O", 0.0753, 0.2592, 0.6438], ["Zn", 0.1833, 0.1543, 0.641], ["O", 0.8311, 0.6676, 0.587], ["O", 0.4681, 0.4378, 0.6905], ["Zn", 0.1257, 0.8312, 0.6603], ["O", 0.9924, 0.9572, 0.8046], ["Zn", 0.4733, 0.1979, 0.8471], ["N", 0.3224, 0.1693, 0.964], ["Zn", 0.9342, 0.1424, 0.8516], ["Zn", 0.608, 0.0139, 0.8293], ["O", 0.094, 0.5064, 0.9202], ["O", 0.406, 0.4902, 0.8085], ["O", 0.6563, 0.7488, 0.7834], ["Zn", 0.2202, 0.496, 0.898], ["O", 0.3289, 0.1583, 0.5876], ["O", 0.1253, 0.2569, 0.7157], ["Zn", 0.6543, 0.5745, 0.7054], ["O", 0.1651, 0.8475, 0.5869], ["Zn", 0.1491, 0.6585, 0.9466], ["O", 0.2987, 0.8737, 0.6387], ["O", 0.4352, 0.8823, 0.743], ["Zn", 0.3626, 0.9417, 0.7084], ["O", 0.3297, 0.6548, 0.9658], ["O", 0.2715, 0.3452, 0.9175], ["O", 0.8223, 0.032, 0.689], ["O", 0.8439, 0.1681, 0.5867], ["Zn", 0.0012, 0.2136, 0.683], ["Zn", 0.0798, 0.8596, 0.7884], ["Zn", 0.1932, 0.0315, 0.8923], ["Zn", 0.9766, 0.3511, 0.9444], ["Zn", 0.5253, 0.7055, 0.8991], ["O", 0.3719, 0.5372, 0.8743], ["O", 0.6922, 0.9617, 0.6369], ["O", 0.8166, 0.0817, 0.7523], ["O", 0.0036, 0.0086, 0.9661], ["Zn", 0.5101, 0.8485, 0.6058], ["N", 0.3579, 0.593, 0.6447], ["Zn", 0.8352, 0.3665, 0.6655], ["O", 0.7327, 0.5064, 0.78], ["O", 0.8313, 0.3255, 0.6284], ["Zn", 0.6727, 0.1759, 0.9492]]}, "structure_after_r2scan": {"lattice_angstrom": [[9.228, 5.328, 0.0], [-9.228, 5.328, 0.0], [0.0, 0.0, 49.423]], "sites_fractional": [["Si", 0.0011, 0.4978, 0.5533], ["Si", 0.1665, 0.8335, 0.5534], ["Si", 0.9987, 0.9977, 0.5557], ["Si", 0.1671, 0.3339, 0.5552], ["Si", 0.3327, 0.6708, 0.5559], ["Si", 0.3303, 0.1614, 0.5551], ["Si", 0.499, 0.4996, 0.5561], ["Si", 0.6667, 0.8295, 0.5536], ["Si", 0.5045, 0.0034, 0.5555], ["Si", 0.6657, 0.3353, 0.5542], ["Si", 0.8319, 0.6655, 0.5541], ["Si", 0.8351, 0.166, 0.553], ["C", 0.1659, 0.6666, 0.5416], ["C", 0.3349, 0.9991, 0.5418], ["C", 0.1651, 0.1649, 0.5429], ["C", 0.3335, 0.5017, 0.5427], ["C", 0.5016, 0.8346, 0.5423], ["C", 0.497, 0.3315, 0.5425], ["C", 0.6656, 0.6637, 0.5416], ["C", 0.8336, 0.998, 0.5418], ["C", 0.6689, 0.1695, 0.5419], ["C", 0.8337, 0.4999, 0.5418], ["C", 0.9989, 0.8331, 0.542], ["C", 0.0011, 0.3319, 0.5412], ["Si", 0.1669, 0.6666, 0.5035], ["Si", 0.334, 0.9999, 0.5036], ["Si", 0.1662, 0.1662, 0.5041], ["Si", 0.3336, 0.5005, 0.5042], ["Si", 0.4999, 0.8333, 0.5039], ["Si", 0.499, 0.3329, 0.5039], ["Si", 0.6659, 0.6656, 0.5035], ["Si", 0.8336, 0.9995, 0.5035], ["Si", 0.6667, 0.1671, 0.5036], ["Si", 0.8333, 0.4999, 0.5035], ["Si", 0.9996, 0.8335, 0.5036], ["Si", 0.0005, 0.3332, 0.5033], ["C", 0.1667, 0.5, 0.4909], ["C", 0.3333, 0.8333, 0.4909], ["C", 0.1667, 1.0, 0.4909], ["C", 0.3333, 0.3333, 0.4909], ["C", 0.5, 0.6667, 0.4909], ["C", 0.5, 0.1667, 0.4909], ["C", 0.6667, 0.5, 0.4909], ["C", 0.8333, 0.8333, 0.4909], ["C", 0.6667, 1.0, 0.4909], ["C", 0.8333, 0.3333, 0.4909], ["C", 0.0, 0.6667, 0.4909], ["C", 0.0, 0.1667, 0.4909], ["Si", 0.1667, 0.5, 0.4526], ["Si", 0.3333, 0.8333, 0.4526], ["Si", 0.1667, 1.0, 0.4526], ["Si", 0.3333, 0.3333, 0.4526], ["Si", 0.5, 0.6667, 0.4526], ["Si", 0.5, 0.1667, 0.4526], ["Si", 0.6667, 0.5, 0.4526], ["Si", 0.8333, 0.8333, 0.4526], ["Si", 0.6667, 1.0, 0.4526], ["Si", 0.8333, 0.3333, 0.4526], ["Si", 0.0, 0.6667, 0.4526], ["Si", 0.0, 0.1667, 0.4526], ["C", 0.1667, 0.6667, 0.4398], ["C", 0.3333, 0.0, 0.4398], ["C", 0.1667, 0.1667, 0.4398], ["C", 0.3333, 0.5, 0.4398], ["C", 0.5, 0.8333, 0.4398], ["C", 0.5, 0.3333, 0.4398], ["C", 0.6667, 0.6667, 0.4398], ["C", 0.8333, 0.0, 0.4398], ["C", 0.6667, 0.1667, 0.4398], ["C", 0.8333, 0.5, 0.4398], ["C", 0.0, 0.8333, 0.4398], ["C", 0.0, 0.3333, 0.4398], ["Si", 0.1667, 0.6667, 0.4016], ["Si", 0.3333, 0.0, 0.4016], ["Si", 0.1667, 0.1667, 0.4016], ["Si", 0.3333, 0.5, 0.4016], ["Si", 0.5, 0.8333, 0.4016], ["Si", 0.5, 0.3333, 0.4016], ["Si", 0.6667, 0.6667, 0.4016], ["Si", 0.8333, 0.0, 0.4016], ["Si", 0.6667, 0.1667, 0.4016], ["Si", 0.8333, 0.5, 0.4016], ["Si", 0.0, 0.8333, 0.4016], ["Si", 0.0, 0.3333, 0.4016], ["C", 1.0, 0.5, 0.389], ["C", 0.1667, 0.8333, 0.389], ["C", 0.0, 0.0, 0.389], ["C", 0.1667, 0.3333, 0.389], ["C", 0.3333, 0.6667, 0.389], ["C", 0.3333, 0.1667, 0.389], ["C", 0.5, 0.5, 0.389], ["C", 0.6667, 0.8333, 0.389], ["C", 0.5, 1.0, 0.389], ["C", 0.6667, 0.3333, 0.389], ["C", 0.8333, 0.6667, 0.389], ["C", 0.8333, 0.1667, 0.389], ["Si", 1.0, 0.5, 0.3507], ["Si", 0.1667, 0.8333, 0.3507], ["Si", 0.0, 0.0, 0.3507], ["Si", 0.1667, 0.3333, 0.3507], ["Si", 0.3333, 0.6667, 0.3507], ["Si", 0.3333, 0.1667, 0.3507], ["Si", 0.5, 0.5, 0.3507], ["Si", 0.6667, 0.8333, 0.3507], ["Si", 0.5, 1.0, 0.3507], ["Si", 0.6667, 0.3333, 0.3507], ["Si", 0.8333, 0.6667, 0.3507], ["Si", 0.8333, 0.1667, 0.3507], ["C", 0.1667, 0.6667, 0.3379], ["C", 0.3333, 0.0, 0.3379], ["C", 0.1667, 0.1667, 0.3379], ["C", 0.3333, 0.5, 0.3379], ["C", 0.5, 0.8333, 0.3379], ["C", 0.5, 0.3333, 0.3379], ["C", 0.6667, 0.6667, 0.3379], ["C", 0.8333, 0.0, 0.3379], ["C", 0.6667, 0.1667, 0.3379], ["C", 0.8333, 0.5, 0.3379], ["C", 0.0, 0.8333, 0.3379], ["C", 0.0, 0.3333, 0.3379], ["H", 0.1667, 0.6667, 0.3163], ["H", 0.3333, 0.0, 0.3163], ["H", 0.1667, 0.1667, 0.3163], ["H", 0.3333, 0.5, 0.3163], ["H", 0.5, 0.8333, 0.3163], ["H", 0.5, 0.3333, 0.3163], ["H", 0.6667, 0.6667, 0.3163], ["H", 0.8333, 0.0, 0.3163], ["H", 0.6667, 0.1667, 0.3163], ["H", 0.8333, 0.5, 0.3163], ["H", 0.0, 0.8333, 0.3163], ["H", 0.0, 0.3333, 0.3163], ["Si", 0.9986, 0.5009, 0.0014], ["Si", 0.1667, 0.8309, 0.9983], ["Si", 0.0001, 0.0001, 0.0001], ["Si", 0.1628, 0.3328, 0.0014], ["Si", 0.3311, 0.6642, 0.0002], ["Si", 0.3299, 0.1649, 0.9992], ["Si", 0.5007, 0.5011, 0.0008], ["Si", 0.6637, 0.8303, 0.9983], ["Si", 0.5002, 0.0016, 0.9985], ["Si", 0.6708, 0.3364, 0.0007], ["Si", 0.8339, 0.6669, 0.9994], ["Si", 0.8364, 0.1707, 0.9992], ["C", 0.1675, 0.6671, 0.0129], ["C", 0.3323, 0.9995, 0.012], ["C", 0.1651, 0.1664, 0.0128], ["C", 0.3331, 0.4992, 0.0127], ["C", 0.4988, 0.8325, 0.0118], ["C", 0.4995, 0.3331, 0.0123], ["C", 0.6668, 0.6668, 0.0123], ["C", 0.8319, 0.9992, 0.0117], ["C", 0.6678, 0.1675, 0.0124], ["C", 0.8333, 0.5025, 0.0134], ["C", 0.0008, 0.8336, 0.012], ["C", 0.9991, 0.3342, 0.0137], ["Si", 0.1673, 0.6674, 0.0509], ["Si", 0.333, 0.9997, 0.0503], ["Si", 0.1663, 0.1661, 0.051], ["Si", 0.3334, 0.5, 0.0511], ["Si", 0.4998, 0.8334, 0.0504], ["Si", 0.4998, 0.3329, 0.0508], ["Si", 0.6669, 0.6669, 0.0507], ["Si", 0.8326, 0.9996, 0.0504], ["Si", 0.6669, 0.1666, 0.0506], ["Si", 0.8331, 0.5006, 0.0512], ["Si", 0.0003, 0.8333, 0.0505], ["Si", 0.9993, 0.333, 0.0513], ["C", 0.1667, 0.5, 0.0636], ["C", 0.3333, 0.8333, 0.0636], ["C", 0.1667, 1.0, 0.0636], ["C", 0.3333, 0.3333, 0.0636], ["C", 0.5, 0.6667, 0.0636], ["C", 0.5, 0.1667, 0.0636], ["C", 0.6667, 0.5, 0.0636], ["C", 0.8333, 0.8333, 0.0636], ["C", 0.6667, 1.0, 0.0636], ["C", 0.8333, 0.3333, 0.0636], ["C", 0.0, 0.6667, 0.0636], ["C", 0.0, 0.1667, 0.0636], ["Si", 0.1667, 0.5, 0.1019], ["Si", 0.3333, 0.8333, 0.1019], ["Si", 0.1667, 1.0, 0.1019], ["Si", 0.3333, 0.3333, 0.1019], ["Si", 0.5, 0.6667, 0.1019], ["Si", 0.5, 0.1667, 0.1019], ["Si", 0.6667, 0.5, 0.1019], ["Si", 0.8333, 0.8333, 0.1019], ["Si", 0.6667, 1.0, 0.1019], ["Si", 0.8333, 0.3333, 0.1019], ["Si", 0.0, 0.6667, 0.1019], ["Si", 0.0, 0.1667, 0.1019], ["C", 0.1667, 0.6667, 0.1147], ["C", 0.3333, 0.0, 0.1147], ["C", 0.1667, 0.1667, 0.1147], ["C", 0.3333, 0.5, 0.1147], ["C", 0.5, 0.8333, 0.1147], ["C", 0.5, 0.3333, 0.1147], ["C", 0.6667, 0.6667, 0.1147], ["C", 0.8333, 0.0, 0.1147], ["C", 0.6667, 0.1667, 0.1147], ["C", 0.8333, 0.5, 0.1147], ["C", 0.0, 0.8333, 0.1147], ["C", 0.0, 0.3333, 0.1147], ["Si", 0.1667, 0.6667, 0.1528], ["Si", 0.3333, 0.0, 0.1528], ["Si", 0.1667, 0.1667, 0.1528], ["Si", 0.3333, 0.5, 0.1528], ["Si", 0.5, 0.8333, 0.1528], ["Si", 0.5, 0.3333, 0.1528], ["Si", 0.6667, 0.6667, 0.1528], ["Si", 0.8333, 0.0, 0.1528], ["Si", 0.6667, 0.1667, 0.1528], ["Si", 0.8333, 0.5, 0.1528], ["Si", 0.0, 0.8333, 0.1528], ["Si", 0.0, 0.3333, 0.1528], ["C", 1.0, 0.5, 0.1655], ["C", 0.1667, 0.8333, 0.1655], ["C", 0.0, 0.0, 0.1655], ["C", 0.1667, 0.3333, 0.1655], ["C", 0.3333, 0.6667, 0.1655], ["C", 0.3333, 0.1667, 0.1655], ["C", 0.5, 0.5, 0.1655], ["C", 0.6667, 0.8333, 0.1655], ["C", 0.5, 1.0, 0.1655], ["C", 0.6667, 0.3333, 0.1655], ["C", 0.8333, 0.6667, 0.1655], ["C", 0.8333, 0.1667, 0.1655], ["Si", 1.0, 0.5, 0.2038], ["Si", 0.1667, 0.8333, 0.2038], ["Si", 0.0, 0.0, 0.2038], ["Si", 0.1667, 0.3333, 0.2038], ["Si", 0.3333, 0.6667, 0.2038], ["Si", 0.3333, 0.1667, 0.2038], ["Si", 0.5, 0.5, 0.2038], ["Si", 0.6667, 0.8333, 0.2038], ["Si", 0.5, 1.0, 0.2038], ["Si", 0.6667, 0.3333, 0.2038], ["Si", 0.8333, 0.6667, 0.2038], ["Si", 0.8333, 0.1667, 0.2038], ["C", 0.1667, 0.6667, 0.2165], ["C", 0.3333, 0.0, 0.2165], ["C", 0.1667, 0.1667, 0.2165], ["C", 0.3333, 0.5, 0.2165], ["C", 0.5, 0.8333, 0.2165], ["C", 0.5, 0.3333, 0.2165], ["C", 0.6667, 0.6667, 0.2165], ["C", 0.8333, 0.0, 0.2165], ["C", 0.6667, 0.1667, 0.2165], ["C", 0.8333, 0.5, 0.2165], ["C", 0.0, 0.8333, 0.2165], ["C", 0.0, 0.3333, 0.2165], ["H", 0.1667, 0.6667, 0.2382], ["H", 0.3333, 0.0, 0.2382], ["H", 0.1667, 0.1667, 0.2382], ["H", 0.3333, 0.5, 0.2382], ["H", 0.5, 0.8333, 0.2382], ["H", 0.5, 0.3333, 0.2382], ["H", 0.6667, 0.6667, 0.2382], ["H", 0.8333, 0.0, 0.2382], ["H", 0.6667, 0.1667, 0.2382], ["H", 0.8333, 0.5, 0.2382], ["H", 0.0, 0.8333, 0.2382], ["H", 0.0, 0.3333, 0.2382], ["Zn", 0.7589, 0.7965, 0.815], ["Zn", 0.4927, 0.8351, 0.9484], ["Zn", 0.4536, 0.5847, 0.8408], ["Zn", 0.1621, 0.6708, 0.6084], ["Zn", 0.0549, 0.7864, 0.7259], ["N", 0.499, 0.4999, 0.5913], ["Zn", 0.1156, 0.0633, 0.8293], ["Zn", 0.2359, 0.674, 0.7544], ["N", 0.8607, 0.0637, 0.8868], ["Zn", 0.8605, 0.6166, 0.6581], ["Zn", 0.0002, 0.8259, 0.6089], ["Zn", 0.6121, 0.4879, 0.8086], ["O", 0.2697, 0.0955, 0.7701], ["O", 0.7799, 0.4953, 0.6901], ["Zn", 0.2728, 0.7367, 0.8148], ["Zn", 0.9963, 0.3151, 0.6091], ["O", 0.9176, 0.3946, 0.7341], ["O", 0.6342, 0.1892, 0.6811], ["Zn", 0.6444, 0.0125, 0.6717], ["O", 0.5215, 0.3452, 0.8744], ["O", 0.9873, 0.985, 0.5898], ["O", 0.4084, 0.7729, 0.9104], ["N", 0.5419, 0.0559, 0.8599], ["Zn", 0.3301, 0.9988, 0.9486], ["N", 0.0729, 0.7089, 0.7596], ["Zn", 0.1133, 0.0946, 0.7482], ["N", 0.1654, 0.8246, 0.9632], ["O", 0.1574, 0.3342, 0.968], ["Zn", 0.6618, 0.6522, 0.6103], ["Zn", 0.3241, 0.3126, 0.8811], ["Zn", 0.0834, 0.5326, 0.7079], ["Zn", 0.1605, 0.3734, 0.8011], ["O", 0.0027, 0.4905, 0.5866], ["O", 0.4968, 0.2652, 0.8105], ["Zn", 0.8265, 0.8792, 0.897], ["Zn", 0.4092, 0.184, 0.7357], ["O", 0.0752, 0.2278, 0.7704], ["Zn", 0.4085, 0.445, 0.6572], ["Zn", 0.8212, 0.9998, 0.9524], ["N", 0.0039, 0.6673, 0.6315], ["O", 0.6656, 0.3441, 0.588], ["Zn", 0.8274, 0.8859, 0.6579], ["Zn", 0.8271, 0.9967, 0.6069], ["Zn", 0.9624, 0.2415, 0.74], ["Zn", 0.654, 0.5492, 0.8768], ["Zn", 0.9044, 0.0705, 0.7901], ["O", 0.385, 0.2588, 0.6425], ["N", 0.6804, 0.6786, 0.9051], ["O", 0.6761, 0.3439, 0.9673], ["N", 0.3154, 0.0672, 0.7044], ["N", 0.8458, 0.1782, 0.964], ["O", 0.5008, 0.5017, 0.9661], ["Zn", 0.526, 0.2126, 0.9004], ["Zn", 0.7263, 0.3103, 0.7151], ["O", 0.6411, 0.6946, 0.7214], ["O", 0.2673, 0.5538, 0.724], ["O", 0.4726, 0.8441, 0.6871], ["Zn", 0.4466, 0.2021, 0.6772], ["Zn", 0.1248, 0.0325, 0.6933], ["Zn", 0.5994, 0.0084, 0.7553], ["Zn", 0.1428, 0.4411, 0.6556], ["Zn", 0.8504, 0.5003, 0.6077], ["Zn", 0.3342, 0.515, 0.6053], ["O", 0.453, 0.7528, 0.8249], ["O", 0.0059, 0.8961, 0.9108], ["Zn", 0.6303, 0.2584, 0.7815], ["O", 0.596, 0.1947, 0.7434], ["Zn", 0.3721, 0.0314, 0.7951], ["O", 0.22, 0.8771, 0.8151], ["N", 0.3309, 0.6835, 0.5907], ["O", 0.768, 0.9822, 0.82], ["Zn", 0.6745, 0.1756, 0.6065], ["Zn", 0.4262, 0.9208, 0.8874], ["Zn", 0.6136, 0.56, 0.7527], ["Zn", 0.4403, 0.6394, 0.7901], ["O", 0.6724, 0.8229, 0.5874], ["O", 0.2449, 0.1254, 0.8593], ["N", 0.5168, 0.0136, 0.5904], ["O", 0.1641, 0.3379, 0.5884], ["N", 0.658, 0.8213, 0.9627], ["N", 0.5017, 0.0047, 0.9638], ["Zn", 0.1669, 0.1782, 0.947], ["O", 0.6609, 0.6195, 0.839], ["Zn", 0.798, 0.9062, 0.7239], ["Zn", 0.3237, 0.4816, 0.9489], ["O", 0.2309, 0.5774, 0.7894], ["Zn", 0.4739, 0.3223, 0.6059], ["Zn", 0.3743, 0.7501, 0.6541], ["O", 0.1384, 0.7326, 0.6964], ["Zn", 0.3556, 0.2919, 0.7854], ["Zn", 0.6785, 0.6683, 0.9452], ["O", 0.9912, 0.924, 0.7263], ["O", 0.0522, 0.2108, 0.825], ["Zn", 0.7161, 0.1159, 0.8853], ["Zn", 0.4672, 0.7194, 0.7168], ["Zn", 0.004, 0.8285, 0.947], ["O", 0.3486, 0.0322, 0.9078], ["Zn", 0.5037, 0.3255, 0.9547], ["N", 0.0428, 0.9544, 0.6568], ["O", 0.7059, 0.6668, 0.6514], ["O", 0.6998, 0.2353, 0.9122], ["O", 0.8342, 0.6727, 0.9661], ["O", 0.991, 0.3808, 0.6807], ["Zn", 0.9037, 0.5264, 0.7607], ["O", 0.5626, 0.0549, 0.7924], ["O", 0.9956, 0.5024, 0.969], ["Zn", 0.3053, 0.3907, 0.7196], ["Zn", 0.342, 0.9879, 0.6073], ["O", 0.4296, 0.3773, 0.749], ["O", 0.0542, 0.2353, 0.6421], ["Zn", 0.1682, 0.1377, 0.6378], ["O", 0.8293, 0.6629, 0.5879], ["O", 0.4511, 0.4014, 0.6921], ["Zn", 0.1326, 0.8235, 0.6595], ["O", 0.9742, 0.9193, 0.8046], ["Zn", 0.4656, 0.179, 0.8471], ["N", 0.3241, 0.1677, 0.9639], ["Zn", 0.904, 0.1022, 0.8506], ["Zn", 0.5852, 0.9732, 0.8285], ["O", 0.0888, 0.5003, 0.9204], ["O", 0.372, 0.4427, 0.8093], ["O", 0.6305, 0.6745, 0.7844], ["Zn", 0.2087, 0.4794, 0.8983], ["O", 0.3257, 0.1481, 0.5885], ["O", 0.1088, 0.2182, 0.7136], ["Zn", 0.6439, 0.5699, 0.6922], ["O", 0.164, 0.8385, 0.5868], ["Zn", 0.148, 0.6547, 0.947], ["O", 0.3187, 0.8874, 0.6415], ["O", 0.4234, 0.8419, 0.742], ["Zn", 0.3518, 0.9069, 0.7067], ["O", 0.3268, 0.6511, 0.966], ["O", 0.2601, 0.3331, 0.9175], ["O", 0.8087, 0.0015, 0.6886], ["O", 0.8396, 0.1618, 0.5866], ["Zn", 0.9811, 0.1851, 0.6808], ["Zn", 0.0683, 0.8303, 0.7871], ["Zn", 0.1725, 0.0046, 0.8916], ["Zn", 0.979, 0.3485, 0.9459], ["Zn", 0.5107, 0.6851, 0.899], ["O", 0.355, 0.5131, 0.8738], ["O", 0.6864, 0.9402, 0.6365], ["O", 0.7974, 0.0416, 0.7517], ["O", 0.0024, 0.0044, 0.9658], ["Zn", 0.5136, 0.8432, 0.6057], ["N", 0.3321, 0.5596, 0.6448], ["Zn", 0.8075, 0.3483, 0.665], ["O", 0.7213, 0.4675, 0.7768], ["O", 0.8246, 0.3213, 0.6282], ["Zn", 0.6722, 0.1709, 0.9493]]}, "definitions": "The barrier for holes is the channel's valence edge less the insulator's, and that for electrons is the insulator's conduction edge less the channel's. By our own rule, the glass's valence edge passes over one filled level for every 20 anions, which in oxides usually puts it 0.2 to 0.7 eV under the highest, and with nitrogen can put it further. Its conduction edge passes over up to as many empty levels that are spread over fewer than ten atoms.", "run_times": ["r²SCAN and HSE06 on the channel's crystal (8 atoms): 8 s on 16 vCPUs (Intel Xeon).", "melt, quench and vibrations of the glass with PET-MAD, 6 runs (147 atoms): 2,649 to 4,424 s each on 4 vCPUs (AMD EPYC).", "r²SCAN relaxation of the glass in the DFT code, with no result: 371 s on 16 vCPUs (AMD EPYC).", "r²SCAN relaxation of the glass in the DFT code, 5 runs (147 atoms): 238 to 810 s each on 16 vCPUs (AMD EPYC, Intel Xeon).", "levels of the glass in the DFT code, once with HSE06 and twice with dielectric-dependent PBE0, 5 runs (147 atoms): 733 to 990 s each on 16 vCPUs (AMD EPYC).", "melt and quench of the insulator on the channel with PET-MAD, 10 runs (318 atoms): 708 to 2,526 s each on 16 vCPUs (AMD EPYC, Intel Xeon).", "r²SCAN relaxation of the stack in the DFT code, 10 runs (414 atoms): 269 to 983 s each on 16 vCPUs (AMD EPYC, Intel Xeon)."]}